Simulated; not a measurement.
{"formula": "Cs2TlNi2F7", "space_group": "I4/mmm", "property": "effective masses", "method": {"name": "r²SCAN+U without spin–orbit coupling or phonons, as the bare bands' conductivity masses, averaged over each edge's carriers at 300 K", "program": "The DFT code and BoltzTraP2 26.3.1"}, "notes": ["A carrier's mass is the harmonic mean over directions.", "The distance to the next band is the least at one k-point, among the states within 0.1 eV of the edge.", "The moments are held in their order, which a real crystal may have lost at 300 K. Another order, even of nearly the same energy, can halve or double a heavy mass.", "Values are capped at 50 mₑ. A heavier mass is only rough, and the interpolation's noise can make it far too light.", "These masses can depend strongly on the U, and with the same U two codes differed by a quarter in one of our tests. Real carriers in such a crystal may hop as small polarons, which are left out.", "The remaining notes are on the crystal's structure and ground state.", "In our tests on five chlorides and bromides, the gap in r²SCAN with a U was up to 1.5 eV too narrow. We have tested no fluoride, whose gap may be several eV too narrow.", "r²SCAN+U can choose the wrong magnetic order, or give one to a crystal that really has none."], "caution": "Some of these results are doubtful; see the notes after them.", "structure": {"cell": {"a": 4.156, "c": 22.889}, "sites": [["Cs", "4e", 0, 0, 0.1847], ["Tl", "2a", 0, 0, 0], ["Ni", "4e", 0, 0, 0.4116], ["F", "2b", 0, 0, 0.5], ["F", "4e", 0, 0, 0.3248], ["F", "8g", 0, 0.5, 0.0891]], "relaxed_in": "r²SCAN+U (U = 2.4 eV on Ni)", "starting_structure": "a calculated one from the Alexandria database"}, "values": {"electron_mass_mₑ": 3.2, "electron_masses_by_direction_mₑ": {"in the ab plane": 2.2, "along c": "over 50"}, "electron_density_of_states_mass_mₑ": 6.1, "effective_density_of_conduction_states_at_300_K_per_cm3": 3.8e+20, "distance_to_the_next_conduction_band_of_its_spin_eV": 0.0, "hole_mass_mₑ": 2.3, "hole_masses_by_direction_mₑ": {"in the ab plane": 1.5, "along c": "over 50"}, "hole_density_of_states_mass_mₑ": 5.2, "effective_density_of_valence_states_at_300_K_per_cm3": 3e+20, "distance_to_the_next_valence_band_of_its_spin_eV": 0.0}, "ground_state": {"method": "r²SCAN+U", "program": "dft", "energy_above_hull_meV_per_atom": 18, "magnetic_order": "antiferromagnetic"}, "notes_on_the_results": {"notes": ["Electrons: 2.16 mₑ in the ab plane and 13000 along c, with a harmonic mean of 3.24. Their density-of-states mass, with all bands and valleys, is 6.11 mₑ. Two bands of one spin meet at the edge, to within 5 meV.", "Holes: 1.53 mₑ in the ab plane and over 7500 along c, with a harmonic mean of 2.29. Their density-of-states mass, with all bands and valleys, is 5.25 mₑ. Two bands of one spin meet at the edge, to within 5 meV.", "The magnetic cell is twice as large as the crystal's primitive cell. That folds the bands, so the next band can be the same one, brought from another wavevector."], "on_the_method": {"known_error": "We have no test on magnets or on bands as narrow as its electrons', whose masses depend strongly on the functional and the U, and whose real carriers often hop as small polarons."}}, "run_times": {"this_property": ["r²SCAN+U single point with band energies, 6 runs (24 atoms, 100 k-points, spin-polarised): from 15 s (bands at 2 k-points) to 2.5 min (bands at 320 k-points) on 16 vCPUs (Intel Xeon), summing to 9.1 min.", "BoltzTraP2, band interpolation and Boltzmann transport (24 atoms, 12 bands, 444 irreducible k-points): 6 s on 4 vCPUs (AMD EPYC).", "Together these used 2.4 vCPU-hours."]}}